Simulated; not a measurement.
{"formula": "BaTi10O20", "space_group": "P-1", "property": "Bader charges", "method": {"name": "r²SCAN+U (U = 1.4 eV on Ti), with Bader's analysis of the density", "program": "our DFT code", "known_error": "In our tests on over 100 crystals, our DFT code's and VASP's mean charges of an element differed by 0.01 e in the median, and by about 0.3 e at most, in perchlorates, where our DFT code's match a calculation with all the electrons."}, "notes": ["Sites are numbered by element in the order of the structure's list, and are given only where an element's atoms differ by 0.05 e or more.", "A Bader charge is not an oxidation state: in a salt it's usually smaller, and in an alloy it also counts how the atoms share the space.", "Our own script averages the atoms' charges, and gives any maximum of the density on a bond between two like atoms of a non-metal or metalloid to those atoms.", "The remaining notes are on the crystal's structure and ground state.", "r²SCAN+U can choose the wrong magnetic order, or give one to a crystal that really has none.", "A U can give moments to a compound with one d electron that really has none, as it does the metal SrVO₃, and VO₂, whose ions really pair."], "caution": "The crystal's structure or ground state is in some doubt; see the notes after the results.", "structure": {"cell": {"a": 8.441, "b": 10.354, "c": 10.372, "alpha": 88.41, "beta": 68.31, "gamma": 67.2}, "sites": [["Ba", "2i", 0.0015, 0.3004, 0.2927], ["Ti", "2i", 0.1788, 0.2141, 0.6827], ["Ti", "2i", 0.1799, 0.8092, 0.2805], ["Ti", "2i", 0.18, 0.6044, 0.0819], ["Ti", "2i", 0.1893, 0.3984, 0.8898], ["Ti", "2i", 0.1898, 1.0009, 0.4856], ["Ti", "2i", 0.4757, 0.4508, 0.2647], ["Ti", "2i", 0.4762, 0.05, 0.8672], ["Ti", "2i", 0.4819, 0.8449, 0.6637], ["Ti", "2i", 0.4913, 0.6403, 0.457], ["Ti", "2i", 0.4927, 0.2476, 0.0659], ["O", "2i", 0.0407, 0.6123, 0.9684], ["O", "2i", 0.0453, 0.0088, 0.3675], ["O", "2i", 0.0422, 0.4077, 0.7626], ["O", "2i", 0.0465, 0.2023, 0.5625], ["O", "2i", 0.0431, 0.8049, 0.1728], ["O", "2i", 0.2946, 0.4006, 0.0346], ["O", "2i", 0.2957, 0.7992, 0.4228], ["O", "2i", 0.3014, -0.0001, 0.6172], ["O", "2i", 0.3044, 0.191, 0.8107], ["O", "2i", 0.2968, 0.6063, 0.221], ["O", "2i", 0.3515, 0.524, 0.4781], ["O", "2i", 0.3547, 0.3112, 0.2664], ["O", "2i", 0.3603, 0.1189, 0.0639], ["O", "2i", 0.3656, 0.7162, 0.6642], ["O", "2i", 0.3657, 0.9173, 0.8623], ["O", "2i", 0.3647, 0.444, 0.7322], ["O", "2i", 0.3653, 0.0459, 0.3329], ["O", "2i", 0.3711, 0.2434, 0.5314], ["O", "2i", 0.368, 0.6458, 0.9383], ["O", "2i", 0.3736, 0.8437, 0.1349]], "relaxed_in": "r²SCAN+U (U = 1.4 eV on Ti)", "starting_structure": "a calculated one from the Materials Project"}, "values": {"mean_charges_e": {"Ba": 1.73, "Ti": 2.33, "O": -1.25}, "charges_of_unlike_sites_e": {"Ti1": 2.38, "Ti2": 2.39, "Ti3": 2.36, "Ti4": 2.12, "Ti5": 2.39, "Ti6": 2.13, "Ti7": 2.39, "Ti8": 2.39, "Ti9": 2.35, "Ti10": 2.36, "O1": -1.28, "O2": -1.26, "O3": -1.25, "O4": -1.25, "O5": -1.18, "O6": -1.27, "O7": -1.26, "O8": -1.24, "O9": -1.24, "O10": -1.26, "O11": -1.26, "O12": -1.26, "O13": -1.26, "O14": -1.27, "O15": -1.18, "O16": -1.28, "O17": -1.26, "O18": -1.24, "O19": -1.24, "O20": -1.25}, "mean_basin_volumes_Å3": {"Ba": 26.7, "Ti": 7.0, "O": 13.7}}, "ground_state": {"method": "r²SCAN+U", "program": "our DFT code", "energy_above_hull_meV_per_atom": 11, "magnetic_order": "ferromagnetic", "kind_of_order_is_decided_in_this_method": false}, "notes_on_the_results": {"notes": ["The basins leave out 4% of the cell, where the density is under 0.001 electrons per bohr³.", "The remaining notes are on the crystal's structure and ground state.", "The magnetic order is undecided, since the lowest states are too close to rank with confidence.", "The gap depends on the order: in r²SCAN+U and on the same k-points, another state, with opposed spins and no net moment, has a gap that is 0.08 eV wider."]}, "run_times": {"this_property": ["Our DFT code, r²SCAN+U single point with Bader charges (62 atoms, 72 k-points, spin-polarised): 7.4 min on 16 vCPUs (AMD EPYC)."]}}